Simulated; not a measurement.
{"property": "binding energies and charge levels of a defect pair", "host": "zinc-blende CdTe", "formula": "CdTe", "space_group": "F-43m", "defect": "Ag on a site of Cd next to Cl on a site of Te", "symbol": "Ag_Cd–Cl_Te", "method": "The defects' values and the gaps are calculated by DFT, and not measured. The main ones are the hybrid HSE06's, with r²SCAN's beside them where those were obtained. The program is the DFT code (and for some runs version 0.2.0), a plane-wave PAW code, at 420 eV, with one mean-value k-point in each supercell. In every functional the cell is held at r²SCAN's lattice, and the host's sites and the distances between them are r²SCAN's. At each charge r²SCAN relaxed many starts in the small cell (sites, bonds made or broken, spins and random moves), and the best of those in the main cell. HSE06 then relaxed the best few at the charges that might be stable, with further starts where a carrier might settle on one atom. Charged cells have Kumagai and Oba's correction (Phys. Rev. B 89, 195205), by our own code, with the static permittivity. Band edges are the perfect crystal's in the same functional, a hybrid's from a coarse mesh plus r²SCAN's change to a fine one, and they aren't shifted to the measured gap. As a check of the size, r²SCAN's lowest structures were relaxed again in the large cell. There is no spin–orbit coupling, dispersion term or vibrational energy. Each run's spin is collinear and fixed. Open shells with no net spin were tried only on dangling bonds in a covalent crystal, or where some moments had turned over by themselves. Holes on separate anions were mostly tried only with parallel spins, so their net spin is undecided.", "known_error": "Against 60 measured levels of pairs, most of them in Si and none a deep one in an oxide, this method's HSE06 missed by 0.09 eV on average and by at most 0.42, so close levels or spins may be in the wrong order, and 14 of the 60 came out metastable or at or beyond a band's edge. Against 18 measured binding energies HSE06 missed by 0.21 eV on average and by at most 0.74, nearly always binding too strongly. Other functionals' values weren't checked against measurements. Levels in wide-gap oxides and nitrides are probably less sure, since they move with the share of exact exchange. The large cell moved about 95% of r²SCAN's levels and bindings by 0.09 eV or less, though it tends to move a layered host's further. Searching 61 defects again, with three times the random moves, found a lower state in HSE06 for 5 of them, by 0.2 to 0.5 eV, and at 7 of 183 stable charges.", "definitions": "The two parts are nearest neighbours of their kinds of site, and an interstitial lies beside its partner or on an atom beside it. A binding energy is the separate parts' energy less the pair's, so it's positive where they attract. At a fixed charge the parts share it in the cheapest way that their counted states allow, which may leave a hole (h⁺) or an electron (e⁻) to the crystal. At a given Fermi level each has its own stable charge, and electrons come and go at that level. A neutral defect is the lowest of its neutral state and its charged ones with their carriers given to the crystal, at the band's edge or self-trapped. Each charge has the lowest sites, shape and spin that were found for it, so a level may join states on unlike sites. Levels are thermodynamic. Stable charges, structures and unlabelled values are HSE06's. A level at or just beyond an edge is of a localised state, and may lie inside the real gap, above all where HSE06's is too narrow. Another functional's values are for the same charges, from its own valence band, and may lie outside its own gap. They're left out where no such state was obtained in it, or its lowest isn't counted. A state isn't counted if a carrier has over 30% of its weight spread on the far half of the atoms, so shallow, hydrogen-like levels are missing, and such a donor or acceptor shows as charged across the gap. Nor is one in which the host breaks down at an extreme charge, by joining its anions with more holes than the parts bring or by further atoms leaving their sites, though most that have a milder charge's shape do count, as do most pairs with v_O at +2. Such states weren't searched in full. A state's energy is its cell's less the perfect cell's, with its electrons exchanged at the valence band's top and no reservoir for its atoms. Its nearest atoms are in Å from its middle. An atom's moment is the spin in its share of the cell, which can be a neighbour's dangling bond's. A small v is a vacancy.", "notes_with_values_in_HSE06_unless_they_name_another_method": ["Some of these results are doubtful; see the notes after them."], "band_gap_eV": {"HSE06": 1.51, "r2SCAN": 1.17}, "binding_energies": {"at_fixed_charge": [{"reaction": "Ag_Cd(-1) + Cl_Te(+1) → Ag_Cd–Cl_Te(0)", "binding_eV": {"HSE06": 0.53, "r2SCAN": 0.49, "r2SCAN_in_the_large_cell": 0.49}}], "by_fermi_level_in_HSE06": [{"fermi_level": "the valence band's top", "reaction": "Ag_Cd(0) + Cl_Te(+1) + e⁻ → Ag_Cd–Cl_Te(0)", "binding_eV": {"HSE06": 0.37}}, {"fermi_level": "mid-gap", "reaction": "Ag_Cd(-1) + Cl_Te(+1) → Ag_Cd–Cl_Te(0)", "binding_eV": {"HSE06": 0.53}}, {"fermi_level": "the conduction band's bottom", "reaction": "Ag_Cd(-1) + Cl_Te(+1) → Ag_Cd–Cl_Te(0)", "binding_eV": {"HSE06": 0.53}}], "between_neutral_defects_in_HSE06": {"binding_eV": {"HSE06": 1.89}, "with_their_carriers_in_the_crystal": ["Cl_Te(+1)"]}, "further_apart_in_r2SCAN": {"charge": 0, "about": "Some pairings beyond nearest neighbours, on the nearest pair's kinds of site, each relaxed once at its spin, with no search. A negative energy means that it's bound more strongly.", "pairings": [{"sites_apart_Å": 5.44, "energy_above_the_nearest_pair_eV": {"r2SCAN": 0.23}}]}}, "stable_charges_in_HSE06": [0], "charge_transition_levels": [], "parts_alone": {"Ag_Cd": {"stable_charges_in_HSE06": [0, -1], "charge_transition_levels": [{"transition": "(0/-1)", "above_valence_band_eV": {"HSE06": 0.16}, "below_conduction_band_in_HSE06_eV": 1.35}]}, "Cl_Te": {"stable_charges_in_HSE06": [1], "charge_transition_levels": []}}, "states": [{"method": "HSE06", "charge": 0, "stable_for_fermi_levels_eV": [0.0, 1.51], "net_spin_μB": 0, "structure": "One Ag lies 0.53 Å from a 4-fold site of Cd, with 3 Te at 2.73 Å. One Cl lies 0.44 Å from a 4-fold site of Te, with 3 Cd at 2.75 to 2.77 Å. Those two atoms are 3.80 Å apart.", "energy_eV": {"HSE06": 6568.7}, "of_which_Kumagai_Oba_correction_eV": 0, "nearest_atoms": ["Ag 1.10 1.10 -1.10", "Cl -1.10 -1.10 1.10", "Te 2.44 -0.86 -2.44", "Te -0.87 2.44 -2.44", "Te 2.43 2.44 0.86", "Cd 0.78 -2.53 2.53", "Cd -2.53 0.78 2.53", "Cd -2.53 -2.53 -0.78"]}], "search": {"charges_tried": [-2, -1, 0, 1, 2], "r2SCAN_relaxations_in_the_small_cell": 247, "r2SCAN_relaxations_in_the_main_cell": 19, "HSE06_relaxations": 3}, "host_crystal": {"lattice": "relaxed in r²SCAN", "primitive_cell_Å": ["3.2787 -3.2787 0.0000", "-3.2787 0.0000 -3.2787", "3.2787 3.2787 0.0000"], "atoms_Å": ["Cd 0.0000 0.0000 0.0000", "Te 1.6394 -1.6394 -1.6393"], "static_permittivity_in_r2SCAN_xx_yy_zz": [10.7, 10.7, 10.7], "supercells": {"small": {"atoms": 64, "nearest_image_Å": 13.1}, "main": {"atoms": 216, "nearest_image_Å": 19.7, "matrix": [[-3, -6, -3], [-3, 0, 3], [-3, 0, -3]], "k_point": [0.23, -0.23, -0.25]}, "large": {"atoms": 304, "nearest_image_Å": 24.1}}}, "notes_on_the_results": {"notes_with_values_in_HSE06_unless_they_name_another_method": ["For Ag_Cd–Cl_Te(+1), 2 of 2 relaxations in HSE06 gave no result, so a lower state may be missing."]}, "run_times": ["search of many r²SCAN relaxations, four at a time, in the small cell, 9 runs (64 atoms): 2,228 to 5,265 s each on 16 vCPUs (AMD EPYC).", "r²SCAN relaxation, in the main cell, 21 runs: 7 to 67 s each on one H100.", "HSE06 band edges, in the primitive cell (2 atoms): 16 s on 32 vCPUs (AMD EPYC).", "r²SCAN band edges, in the primitive cell, 2 runs (2 atoms): 8 to 29 s each on 32 vCPUs (AMD EPYC).", "HSE06 relaxation, in the main cell, 2 runs: 29 to 34 s each on one H100.", "HSE06 relaxation, in the main cell, which ended unfinished, 2 runs: 250 to 379 s each on 16 vCPUs (AMD EPYC).", "HSE06 run in the DFT code that was repeated with more memory, which ended unfinished, 2 runs: 3,774 to 3,840 s each on 60 vCPUs (Intel Xeon).", "r²SCAN relaxation, in the large cell, 2 runs: 12 to 17 s each on one H100."]}